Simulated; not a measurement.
{"formula": "Ca3AsN", "space_group": "Pm-3m", "property": "surface energy and band edges", "of": {"face": "(1 0 0)", "termination": "half a plane of Ca2N, with CaAs at 2.37 Å beneath it as cut"}, "method": {"name": "r²SCAN on a slab, with HSE06 for the band edges that are marked so", "program": "dft", "known_error": "In our tests on ten faces, ionisation energies were on average 0.4 eV off in HSE06 and 0.8 in r²SCAN, and up to 1.1 and 1.7 too low (MgO), and seven faces' affinities 0.3 and 0.4 eV off on average, and up to 0.9 and 1.2; the surface energy is untested."}, "notes": ["The band edges are the crystal's own, and leave out the face's states in the gap.", "The cut leaves half of one plane on each side, and a face that ends in a whole plane can have very different values.", "The cut breaks 17.8 Ca–As (3.35 Å) and 8.9 Ca–N (2.37 Å) bonds per nm², for the two new faces together.", "The slab is bare and stoichiometric. A learned potential (PET-OMat) chose its cut and starting positions, from which r²SCAN relaxed it, with its middle held. A reconstruction may have been missed.", "The remaining notes are on the crystal's structure and ground state.", "A real form can lie above another if it is made at high pressure or temperature. DFT can also misrank two forms, as r²SCAN puts rutile above anatase, and hcp Co above bcc."], "caution": "Some of these results are doubtful; see the notes after them.", "structure": {"cell": {"a": 4.738}, "sites": [["Ca", "3c", 0, 0.5, 0.5], ["As", "1a", 0, 0, 0], ["N", "1b", 0.5, 0.5, 0.5]], "relaxed_in": "r²SCAN", "starting_structure": "a calculated one from the Materials Project", "slab": {"atoms": 50, "thickness_A": 23.7, "surface_cell": {"a": 4.74, "b": 9.48, "gamma": 90.0}}}, "values": {"surface_energy_J_per_m2": 1.05, "ionisation_energy_eV": 2.23, "electron_affinity_eV": 1.15, "ionisation_energy_hse06_eV": 2.44, "electron_affinity_hse06_eV": 0.94, "gap_at_face_eV": 0.59, "empty_surface_states_below_conduction_bottom_eV": 0.49, "tensile_surface_stress_averaged_over_directions_N_per_m": 1.0, "outer_atoms_move_out_from_slab_middle_A": {"Ca": {"least": -0.45, "greatest": -0.09}, "N": -0.15}}, "ground_state": {"method": "r²SCAN", "program": "dft", "energy_above_hull_meV_per_atom": 6, "magnetic_order": "none"}, "notes_on_the_results": {"notes": ["Another cut of this face, which the learned potential puts about as low or lower, wasn't calculated to the end or failed a check.", "The remaining notes are on the crystal's structure and ground state.", "The crystal lies 6 meV per atom above another structure of this formula, a measured one (COD 1005009) in space group Pnma.", "At its size, the gap in r²SCAN is typically 20 to 40% too narrow, by our tests, and can be under half the real one."]}, "run_times": {"this_property": ["The learned potential PET-OMat, first guess at the structure, which DFT may not use (5 atoms): 10 s on 4 vCPUs (AMD EPYC).", "The learned potential PET-OMat, screening and relaxations of candidate slabs, 3 runs (at most 128 atoms): from 40 s (1 face) to 2.0 min (7 faces) on 16 vCPUs, summing to 3.6 min.", "r²SCAN relaxation in a fixed cell, 9 runs (cell with vacuum): from 14 s (25 atoms, 12 k-points, 5 steps) to 4.8 min (90 atoms, 9 k-points, 7 steps) on 16 vCPUs (Intel Xeon), summing to 15 min.", "r²SCAN single point, 13 runs: from 3 s (5 atoms, 150 k-points) to 93 s (30 atoms, 18 k-points, cell with vacuum) on 4 vCPUs (Intel Xeon), summing to 9.1 min.", "r²SCAN single point, 10 runs (cell with vacuum): from 37 s (60 atoms, 4 k-points) to 3.6 min (45 atoms, 72 k-points) on 16 vCPUs (Intel Xeon), summing to 16 min.", "r²SCAN single point with band energies, 4 runs (cell with vacuum): from 95 s (50 atoms, 18 k-points, bands at 18 k-points) to 4.8 min (45 atoms, 72 k-points, bands at 18 k-points) on 16 vCPUs (Intel Xeon), summing to 12 min.", "r²SCAN single point with band energies, 2 runs (5 atoms, bands at 1 k-point): 5 s (54 k-points) and 7 s (128 k-points) on 4 vCPUs (Intel Xeon).", "HSE06 single point (5 atoms, 128 k-points): 7 s on 16 vCPUs (AMD EPYC).", "HSE06 single point, 4 runs (cell with vacuum): from 80 s (25 atoms, 12 k-points) to 3.2 min (30 atoms, 10 k-points) on 16 vCPUs (Intel Xeon), summing to 10 min.", "Together these used 16 vCPU-hours.", "These runs were for 5 cuts of its faces together."]}}